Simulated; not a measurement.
{"step": "CH2CNHCH* → CH2CNHC* + H*", "face": "Rh(111)", "about": "Part of a network of reactions for the thermal atomic layer deposition of Rh on itself. The slab was cut from the crystal at rev-vdW-DF2's lattice (a = 3.811 Å), and is 6.6 Å thick, with its lowest 50% of atoms held. In rev-vdW-DF2's tests of this slab with Cl, CO and an adatom, a finer k-mesh than the energies' moved an energy of adsorption by up to 0.01 eV (0.6%), a wider cell (where the site was the same) by 0.04 eV (2.1%), and more held layers by 0.06 eV (3.0%), where the percentages are of those energies' mean size. The clean slab has no moment in rev-vdW-DF2, but r²SCAN+rVV10 has a magnetic state that is 3 meV an atom lower, which isn't used.", "method": "Plane-wave PAW DFT in our DFT code. rev-vdW-DF2 made the structures and vibrations, from starts that learned potentials proposed, and r²SCAN+rVV10, optB88-vdW and RPBE are single points on those structures. optB88-vdW is close kin to rev-vdW-DF2, so their agreement shows little, and RPBE has no dispersion, so it binds large fragments too weakly. A star marks what is adsorbed. Each fragment is alone in its cell on a clean face, where a film that grows is crowded and rough. Energies are electronic, with no zero-point energy unless they say so. The slab is Rh64, with its lowest 32 atoms held, in a cell of 1.01 nm² by 22.5 Å, with a dipole correction. Its k-mesh is 2×2 shifted for structures and 3×3 shifted for energies, which are extrapolated from a Gaussian smearing of 0.2 eV. Each energy had a search for lower electronic states. rev-vdW-DF2's also tested for a magnet, and the other methods have spin only where it found one. Wavenumbers are with the slab held still, so by the reduced mass the stretch of a bond to one of its atoms is too low, by up to about half where that atom is much the lighter. Reactants and products are each at their lowest found, and apart, from runs that aren't among those timed here. Atoms count as bonded within 1.22 times the sum of their covalent radii plus 0.1 Å, and hollows of different stacking aren't told apart.", "search": "The learned potential PET-MAD began 18 scans and 40 guesses with the bonds half made, and refined the lowest, which it also tried at 24 other places. Another learned potential climbed from 32 copies of the lowest tops. DFT tried 3 of the lowest paths, and a lower one may exist. Moves between sites and conformers are taken to be faster than the step. One calculator jumped between all these structures, which is the likely cause of any warning on its trajectory's energy.", "known_errors": ["Against 15 barriers of small molecules on Ru, Rh, Ir and NiAl, derived from measurements (three are those of functionals that match molecular beams, one of them RPBE), the mean absolute error was 0.41 eV (46% of the mean size) in rev-vdW-DF2, 0.50 (55%) in r²SCAN+rVV10, 0.35 (39%) in optB88-vdW and 0.16 (18%) in RPBE. On average rev-vdW-DF2 put the 7 from the gas 0.56 eV (77%) too low, the 5 splittings on the surface 0.29 eV (31%) too low and the 3 recombinations 0.28 eV (22%) too high. In rev-vdW-DF2, 29 differences between them of over 0.2 eV (0.87 on average) were 58% off, and 86% had the right sign. So rev-vdW-DF2 missed our pass mark (0.2 eV and 25%, with differences under 50% off and 85% right in sign). RPBE met it. Trends between faces are barely tested. No measured case had a halogen, a precursor or a large ligand, or was on Mo or a silicide.", "A random 162 steps were searched again on PET-MAD alone, about three times as hard and from another seed. In rev-vdW-DF2 its top was over 0.1 eV lower (about 14% of a typical barrier) in 24, and that much higher in 11. Only 10 of the lower ones were converged saddles that lead to the products, and those were at most 0.5 eV lower.", "As a test of the program alone, VASP made r²SCAN+rVV10 single points on the same structures for 1099 steps of smaller fragments without spin. Its barriers differed from our DFT code's by a mean 0.004 eV (0.6% of their mean size), and by at most 0.03."], "outcome": "The top is a saddle that was converged on DFT's forces, with a negative curvature along its mode. DFT relaxations from its two sides gave the structures before and after it. Those could stop at 0.05 eV/Å, so either may be a shelf and no true minimum.", "top_above_the_reactants_eV": {"rev-vdW-DF2": 0.77, "r²SCAN+rVV10": 0.66, "optB88-vdW": 0.92, "RPBE": 0.98, "range": "0.32 eV, 38% of their mean size (0.26 eV without RPBE)"}, "reaction_energy_eV": {"rev-vdW-DF2": 0.12, "r²SCAN+rVV10": -0.05, "optB88-vdW": 0.27, "RPBE": 0.32, "range": "0.37 eV, 195% of their mean size (0.32 eV without RPBE)", "signs": "differ"}, "rates": {"about": "By transition-state theory, at kT/h over the highest in free energy of the top and the two sides, with no tunnelling, diffusion or count of equivalent paths. Where two fragments meet, a constant is per site, and is to be multiplied by both coverages. The adsorbate's atoms vibrate harmonically on a rigid slab, with imaginary modes and those under 50 cm⁻¹ raised to that, which understates the entropy of what is loosely bound.", "°C": [200, 300, 400], "forward": {"rev-vdW-DF2_zero_point_change_to_the_top_eV": -0.17, "rev-vdW-DF2_prefactor_over_the_top_at_300_°C_per_s": "8.6e+12", "log10_rate_constant_per_s": {"rev-vdW-DF2": [6.4, 7.6, 8.5], "r²SCAN+rVV10": [7.7, 8.7, 9.4], "optB88-vdW": [4.9, 6.3, 7.4], "RPBE": [4.3, 5.9, 7.0], "range": [3.4, 2.8, 2.4], "range_without_RPBE": [2.8, 2.4, 2.0]}}, "backward": {"rev-vdW-DF2_zero_point_change_to_the_top_eV": -0.02, "rev-vdW-DF2_prefactor_over_the_top_at_300_°C_per_s": "1.2e+13", "log10_rate_constant_per_s": {"rev-vdW-DF2": [6.2, 7.5, 8.3], "r²SCAN+rVV10": [5.7, 7.1, 8.0], "optB88-vdW": [6.3, 7.5, 8.4], "RPBE": [6.2, 7.5, 8.4], "range": [0.6, 0.4, 0.4], "range_without_RPBE": [0.6, 0.4, 0.4]}}}, "in_rev-vdW-DF2": {"apart": {"CH2CNHCH*": "C to 1 Rh (×2); C to 2 Rh", "CH2CNHC*": "C to 3 Rh (×2); N to 1 Rh; C to 1 Rh", "H*": "H to 3 Rh"}, "along_the_path": {"before": {"eV_against_the_top_on_the_structures_mesh": -0.63, "parting_C1–H2_Å": 1.1, "bonded": "C to 2 Rh (×2); C to 1 Rh"}, "top": {"eV_against_the_top_on_the_structures_mesh": 0.0, "parting_C1–H2_Å": 1.56, "bonded": "C to 3 Rh (×2); H to 1 Rh; N to 1 Rh; C to 1 Rh"}, "after": {"eV_against_the_top_on_the_structures_mesh": -0.69, "parting_C1–H2_Å": 3.29, "bonded": "C to 3 Rh (×2); H to 3 Rh; N to 1 Rh; C to 1 Rh"}}, "at_the_top": {"bonds_to_the_slab_Å": {"C1–Rh(s)": [1.94, 2.0, 2.05], "H2–Rh(s)": [1.65], "N3–Rh(s)": [2.3], "C5–Rh(s)": [2.0, 2.35, 2.53], "C6–Rh(s)": [2.17]}, "own_bonds_Å": {"C1–N3": 1.42, "N3–H4": 1.03, "N3–C5": 1.42, "C5–C6": 1.44, "C6–H7": 1.1, "C6–H8": 1.09}, "bader_charge_e": -0.38, "bader_charges_e": {"C1": 0.08, "H2": -0.01, "N3": -1.03, "H4": 0.41, "C5": 0.2, "C6": -0.1, "H7": 0.02, "H8": 0.06}, "work_function_eV": {"clean": 5.43, "with_it": 4.57}, "d_band_centre_of_the_bonded_atoms_when_clean_eV": -1.77, "largest_move_of_a_slab_atom_Å": 0.21, "wavenumbers_cm-1": "836i 167 173 243 322 374 409 426 453 581 603 638 642 880 908 1023 1110 1182 1339 1399 1766 2951 3053 3321", "structure_Å": "C1 0.00 0.00 1.23; H2 1.24 -0.73 1.83; N3 -0.36 1.03 2.14; H4 0.27 1.31 2.90; C5 -1.37 1.91 1.69; C6 -1.39 3.26 2.20; H7 -0.55 3.58 2.84; H8 -2.36 3.66 2.50; Rh(s) 1.52 -0.80 0.21; Rh(s) 0.24 1.62 -0.01; Rh(s) -1.27 -0.86 0.04; Rh(s) -1.18 3.90 0.14; Rh(s) -2.56 1.52 0.12"}}, "run_times": ["a search for a fragment's poses with the learned potential PET-MAD (72 atoms): 371 s on 16 vCPUs (AMD EPYC).", "a search for a step's saddles with the learned potential PET-MAD (72 atoms): 396 s on 16 vCPUs (AMD EPYC).", "rev-vdW-DF2 search for a saddle and its ends in our DFT code, with the learned potential PET-MAD choosing the steps, 2 runs (72 atoms): 403 to 3,331 s each on 16 vCPUs (AMD EPYC).", "rev-vdW-DF2 relaxation of a slab in our DFT code (64 atoms): 27 s on 16 vCPUs (AMD EPYC).", "rev-vdW-DF2 single point on a slab in our DFT code, with a search for lower electronic states, 3 runs (64 to 72 atoms): 21 to 260 s each on 16 vCPUs (AMD EPYC).", "r²SCAN+rVV10 single point on a slab in our DFT code, with a search for lower electronic states, 2 runs (64 to 72 atoms): 103 to 245 s each on 16 vCPUs (AMD EPYC).", "optB88-vdW single point on a slab in our DFT code, with a search for lower electronic states, 2 runs (64 to 72 atoms): 43 to 74 s each on 16 vCPUs (AMD EPYC, Intel Xeon).", "RPBE single point on a slab in our DFT code, with a search for lower electronic states, 2 runs (64 to 72 atoms): 26 to 93 s each on 16 vCPUs (AMD EPYC, Intel Xeon).", "searches for saddles and their ends with a learned potential, and not DFT (72 atoms): 15 s on one shared H100.", "rev-vdW-DF2 force constants of an adsorbate by finite differences in our DFT code, 2 runs (72 atoms): 317 to 620 s each on 16 vCPUs (AMD EPYC, Intel Xeon)."]}